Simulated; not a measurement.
{"formula": "NbWB2", "space_group": "Pmc2_1", "property": "electric field gradients and quadrupole couplings", "method": {"name": "r²SCAN", "program": "dft", "known_error": "In our tests on 74 crystals, 83 quadrupole couplings of various elements lay typically 10% from the measured ones, and within 25% four times in five, though small ones can be far off."}, "notes": ["The gradients are for atoms at rest. Vzz is the tensor's principal value of largest size. A coupling is the size of eQVzz/h, for the isotope's tabulated quadrupole moment Q (Stone, IAEA, INDC(NDS)-0833, 2021). A site's number counts its element's sites in the structure's order.", "Spin–orbit coupling is left out, which can move the gradients at and beside W. In our tests it moved some heavy elements' by next to nothing, and Bi's in Bi₂Se₃ by over half.", "We haven't compared a gradient at W with measurement, so the known error doesn't cover it."], "caution": "Some of these results are doubtful; see the notes after them.", "structure": {"cell": {"a": 3.132, "b": 4.606, "c": 6.014}, "sites": [["Nb", "2a", 0, 0.1282, 0], ["W", "2b", 0.5, 0.3708, 0.3506], ["B", "2a", 0, 0.3577, 0.6397], ["B", "2b", 0.5, 0.1554, 0.7065]], "relaxed_in": "r²SCAN", "starting_structure": "a calculated one from the Alexandria database"}, "values": {"sites": {"Nb": {"Vzz_1e21_V_per_m2": -1.43, "asymmetry": 0.43, "isotope": "93Nb", "quadrupole_coupling_size_MHz": 11.1, "highest_NQR_line_MHz": 1.82}, "W": {"Vzz_1e21_V_per_m2": 4.54, "asymmetry": 0.72}, "B1": {"Vzz_1e21_V_per_m2": 0.25, "asymmetry": 0.37, "Vzz_axis": "along a", "isotope": "11B", "quadrupole_coupling_size_MHz": 0.242, "highest_NQR_line_MHz": 0.124}, "B2": {"Vzz_1e21_V_per_m2": -0.34, "asymmetry": 0.34, "Vzz_axis": "at 87° to its shortest bond (to B)", "isotope": "11B", "quadrupole_coupling_size_MHz": 0.335, "highest_NQR_line_MHz": 0.17}}}, "ground_state": {"method": "r²SCAN", "program": "dft", "energy_above_hull_meV_per_atom": 10, "magnetic_order": "none"}, "notes_on_the_results": {"notes": ["By Löwdin's projections, B1's p orbital along the axis of Vzz holds 0.83 electrons, and the two across it 0.92 each on average; B2's p orbital along the axis of Vzz holds 0.93 electrons, and the two across it 0.86 each on average. These counts move charge from anions to cations, so they compare only between sites with like neighbours, and to about 0.03 electron. In our tests an imbalance of under 0.2 electron followed the gradient poorly.", "At Nb and W, a coarser mesh of k-points may change the gradient by up to a quarter, or by 0.04 × 10²¹ V/m² where it is small.", "The remaining notes are on the crystal's structure and ground state.", "The crystal lies 10 meV per atom above another structure of this formula, one from the Materials Project in space group Amm2."]}, "run_times": {"this_property": ["r²SCAN single point with electric field gradients, 2 runs (8 atoms): 14 s (2,100 k-points) and 19 s (4,420 k-points) on 16 vCPUs (AMD EPYC).", "r²SCAN single point (8 atoms, 1,008 k-points): 26 s on 4 vCPUs (AMD EPYC).", "Together these used 11 vCPU-minutes."]}}